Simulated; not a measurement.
{"formula": "Mg5CrS6", "space_group": "C2/m", "property": "Bader charges", "method": {"name": "r²SCAN, with Bader's analysis of the density", "program": "our DFT code", "known_error": "In our tests on over 100 crystals, our DFT code's and VASP's mean charges of an element differed by 0.01 e in the median, and by about 0.3 e at most, in perchlorates, where our DFT code's match a calculation with all the electrons."}, "notes": ["A Bader charge is not an oxidation state: in a salt it's usually smaller, and in an alloy it also counts how the atoms share the space.", "Our own script averages the atoms' charges, and gives any maximum of the density on a bond between two like atoms of a non-metal or metalloid to those atoms.", "The remaining notes are on the crystal's structure and ground state.", "r²SCAN can choose the wrong magnetic order, or give one to a crystal that really has none.", "r²SCAN puts the magnetic metals Cr, Fe and Co too low in energy beside many of their compounds, so this crystal's energy above the hull may be too high."], "caution": "The crystal's structure or ground state is in some doubt; see the notes after the results.", "values": {"mean_charges_e": {"Mg": 1.71, "Cr": 1.26, "S": -1.63}, "mean_basin_volumes_Å3": {"Mg": 5.6, "Cr": 11.4, "S": 28.4}}, "structure": {"cell": {"a": 6.326, "b": 11.064, "c": 6.323, "beta": 108.52}, "sites": [["Mg", "2a", 0, 0, 0], ["Mg", "4g", 0, 0.333, 0], ["Mg", "4h", 0, 0.1685, 0.5], ["Cr", "2d", 0, 0.5, 0.5], ["S", "4i", 0.2589, 0, 0.7412], ["S", "8j", 0.2544, 0.3337, 0.7524]], "relaxed_in": "r²SCAN", "starting_structure": "a calculated one from the Alexandria database"}, "ground_state": {"method": "r²SCAN", "program": "our DFT code", "energy_above_hull_meV_per_atom": 34, "magnetic_order": "antiferromagnetic"}, "notes_on_the_results": {"notes": ["The remaining notes are on the crystal's structure and ground state.", "Without a U, the gap in r²SCAN of a compound with moments on an open d shell can be several times too narrow."]}, "run_times": {"this_property": ["Our DFT code, r²SCAN single point with Bader charges (24 atoms, 256 k-points, spin-polarised): 49 s on 16 vCPUs (AMD EPYC)."]}}